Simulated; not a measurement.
{"formula": "HfPd6Sb", "space_group": "P4/mmm", "property": "electric field gradients and quadrupole couplings", "method": {"name": "r²SCAN", "program": "our DFT code", "known_error": "In our tests on 74 crystals, 83 quadrupole couplings of various elements lay typically 10% from the measured ones, and within 25% four times in five, though small ones can be far off."}, "notes": ["The gradients are for atoms at rest. Vzz is the tensor's principal value of largest size. A coupling is the size of eQVzz/h, for the isotope's tabulated quadrupole moment Q (Stone, IAEA, INDC(NDS)-0833, 2021). A site's number counts its element's sites in the structure's order.", "Spin–orbit coupling is left out, which can move the gradients at and beside Hf and Sb. In our tests it moved some heavy elements' by next to nothing, and Bi's in Bi₂Se₃ by over half."], "caution": "Some of these results are doubtful; see the notes after them.", "structure": {"cell": {"a": 5.676, "c": 3.979}, "sites": [["Hf", "1a", 0, 0, 0], ["Pd", "2f", 0, 0.5, 0], ["Pd", "4k", 0.2445, 0.2445, 0.5], ["Sb", "1c", 0.5, 0.5, 0]], "relaxed_in": "r²SCAN", "starting_structure": "a calculated one from the Alexandria database"}, "values": {"sites": {"Hf": {"Vzz_1e21_V_per_m2": -10.6, "asymmetry": 0.0, "isotope": "177Hf", "quadrupole_coupling_size_MHz": 860, "highest_NQR_line_MHz": 184}, "Pd1": {"Vzz_1e21_V_per_m2": -9.75, "asymmetry": 0.03, "isotope": "105Pd", "quadrupole_coupling_size_MHz": 156, "highest_NQR_line_MHz": 46.7}, "Pd2": {"Vzz_1e21_V_per_m2": -9.65, "asymmetry": 0.23, "isotope": "105Pd", "quadrupole_coupling_size_MHz": 154, "highest_NQR_line_MHz": 45.7}, "Sb": {"Vzz_1e21_V_per_m2": 3.12, "asymmetry": 0.0, "Vzz_axis": "along c", "isotope": "121Sb", "quadrupole_coupling_size_MHz": 40.9, "highest_NQR_line_MHz": 12.3}}}, "ground_state": {"method": "r²SCAN", "program": "our DFT code", "energy_above_hull_meV_per_atom": 45, "magnetic_order": "none"}, "notes_on_the_results": {"notes": ["By Löwdin's projections, Sb's p orbital along the axis of Vzz holds 1.06 electrons, and the two across it 1.09 each on average. These counts move charge from anions to cations, so they compare only between sites with like neighbours, and to about 0.03 electron. In our tests an imbalance of under 0.2 electron followed the gradient poorly.", "The gradient at Pd1 and Pd2 is what is left of large parts that cancel. In our repeats of gradients over 0.3 × 10²¹ V/m² that passed our other checks, our DFT code's and VASP's sizes differed by over a quarter at 3 of 36 sites of Pd and 12 of 55 of Pt.", "At Hf, Pd1 and Pd2, a coarser mesh of k-points may change the gradient by up to a quarter, or by 0.04 × 10²¹ V/m² where it is small."]}, "run_times": {"this_property": ["Our DFT code, r²SCAN single point with electric field gradients (8 atoms, 3,000 k-points): 20 s on 16 vCPUs (AMD EPYC).", "Our DFT code, r²SCAN single point with electric field gradients (8 atoms, 1,408 k-points): 38 s on 4 vCPUs (AMD EPYC).", "Our DFT code, r²SCAN single point (8 atoms, 648 k-points): 28 s on 4 vCPUs (AMD EPYC).", "Together these used 9.7 vCPU-minutes."]}}